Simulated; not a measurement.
{"material": "amorphous SiO₂/largely crystalline HfO₂ with an oxide layer of 75% Nb and 25% Sr", "family": "dipole layers between amorphous silica and largely crystalline hafnia", "design": {"dopant": "Sr", "codopant": "Nb", "share": 75}, "added_cations_1e14_per_cm2": {"Nb": 5.44, "Sr": 1.81}, "method": "Learned potentials made this structure. NEP89 quenched the two films, and PET-MAD relaxed them, and then, with every mass set to 25 u, melted the middle of the stack at 5000 K, held it at 3200 K for 4.5 ps, cooled it to 1400 K in 9 ps and then to 100 K, and relaxed it. r²SCAN at 500 eV (PAW, Γ point, dipole correction) then relaxed it for up to 12 steps, towards 0.12 eV/Å. Atoms tagged 0 stayed where the potentials put them, and those tagged 2 moved as one body. The undoped stacks' and crystalline oxides' values were calculated beforehand in the DFT code, with the same PAW files. A threshold shift is the vacuum step of a blank, which is the same stack with a layer of HfO₂, less this stack's.", "check_against_measurements": "This method missed its check: for six elements, differences between mean shifts were 0.32 V off, where 0.25 was allowed and predicting no change gives 0.44. That supports a large change's direction, and not its size. The other quantities are unchecked. No measured shift was compared for Nb. Measured with Sr alone, in other stacks: the most negative of five caps of unknown dose (Kirsch et al., Applied Physics Letters, 2008), whose shifts were 0.25 to 0.6 V in size (Sivasubramani et al., VLSI Symposium 2007).", "limits": "There is no silicon channel, gate metal or fixed charge, and the layer was put at the interface by hand. The potentials have no explicit long-range electrostatics. PET-MAD's energies favour large dipoles more than r²SCAN's do, so it probably exaggerates differences between layers. The slab's free faces can set its gap. The melt's height is fixed by an assumed volume for each oxide, which the added thickness mostly repeats.", "note": "This is one small glass. Its step scatters from glass to glass by 0.6 to 1.2 V, depending on the layer, so only the mean of many is a prediction. A state's shares are as the DFT code divides it among the atoms, and another division would give other shares.", "zero_of_the_shifts": "The blank only adds HfO₂ to HfO₂, which should shift nothing, yet its vacuum step lies 0.26 ± 0.05 V from that of the stack with no layer, for an unknown cause. So the zero of these shifts is unsure by about that much, and those from the blank were mostly more negative than the measured ones.", "threshold_shift_of_all_cells_V": {"mean": -0.516, "standard_error": 0.071, "cells": 128, "mean_from_the_stack_with_no_layer": -0.252}, "r2SCAN": {"vacuum_step_hafnia_less_silica_eV": 0.154, "slab_gap_eV": 2.659, "highest_filled_state_shares": {"Si": 0.0, "O": 0.96, "Hf": 0.04, "Sr": 0.0, "Nb": 0.0}, "lowest_empty_state_shares": {"Si": 0.01, "O": 0.31, "Hf": 0.01, "Sr": 0.0, "Nb": 0.66}, "threshold_shift_V": -2.459, "largest_force_left_eV_per_angstrom": 0.098, "dopants": {"Nb": {"effective_coordination_number": 4.5, "oxygen_bond_angstrom": 1.898, "share_of_its_oxygens_on_Si": 0.4, "share_of_its_oxygens_on_Hf": 0.44}, "Sr": {"effective_coordination_number": 5.47, "oxygen_bond_angstrom": 2.521, "share_of_its_oxygens_on_Si": 0.82, "share_of_its_oxygens_on_Hf": 0.0}}, "Si_O_Si_bridges": 39, "oxygens_on_one_Si": 18, "O_O_bonds": 0}, "structure_from_the_learned_potentials": {"cell_angstrom": [10.5, 10.5, 30.0], "elements": "Si O Si Si Si O O Si O O Si O O O O O Si O Si O O O O Si O Si Si O O O O Si O O O Si Si Si O O O Si Si Si Si O Si O O O O O O Si O O Si O O O O O O O O O Si O O Si O O Hf Hf O O O O Hf O Hf O O O O O O O Hf O O O O Hf Hf O O O Hf Hf O O Hf Hf O O O Hf O O O O O O O Hf Hf O Hf O O O O O O O O Hf O Hf O Hf Hf O O Hf O Hf O Hf O Hf Hf O Sr Sr O O O O Nb O Nb O Nb O Nb O O O O O O Nb O O Nb O O", "tags": "0001010000011000011101010110001101000011101101101010110000110100111010112122212111221112112122221221222122112211222122111122111212112112212211111111111111111111111111111", "positions_angstrom": [[4.517, 4.554, 6.33], [3.075, 4.313, 7.023], [4.161, 9.939, 6.347], [4.277, 2.014, 11.373], [8.043, 7.101, 6.412], [3.308, 4.216, 14.189], [4.951, 3.144, 5.673], [3.866, 0.668, 8.828], [1.1, 3.578, 8.69], [8.564, 9.489, 8.778], [5.426, 1.963, 6.69], [9.458, 0.094, 11.022], [4.789, 5.202, 16.726], [9.339, 2.092, 8.418], [1.422, 2.11, 6.582], [8.844, 5.83, 5.816], [1.598, 0.598, 7.163], [5.527, 2.096, 12.445], [3.102, 6.927, 12.078], [4.411, 0.744, 10.341], [9.036, 8.365, 6.474], [8.97, 9.614, 17.672], [6.899, 2.22, 7.256], [4.804, 8.456, 13.604], [2.257, 0.732, 8.641], [5.039, 4.872, 10.849], [8.834, 9.249, 10.346], [7.51, 6.721, 7.91], [4.508, 1.939, 8.044], [8.569, 0.456, 6.521], [10.27, 6.958, 13.09], [7.503, 8.842, 12.863], [5.689, 4.797, 7.436], [7.831, 6.888, 16.216], [2.621, 10.382, 6.127], [6.006, 6.187, 8.209], [9.541, 4.578, 6.531], [8.461, 1.982, 7.036], [0.074, 4.165, 12.958], [4.529, 3.405, 10.422], [7.513, 8.834, 11.213], [9.264, 9.726, 7.311], [1.129, 8.013, 16.877], [8.887, 3.278, 17.23], [1.624, 3.633, 7.137], [9.866, 8.004, 10.692], [9.932, 10.494, 12.586], [5.227, 0.574, 5.875], [3.646, 5.606, 11.27], [0.638, 4.596, 6.272], [0.606, 3.057, 15.307], [5.017, 7.252, 7.488], [6.006, 3.78, 14.557], [0.42, 7.924, 11.974], [9.304, 4.631, 8.165], [4.519, 5.859, 5.338], [5.155, 7.275, 5.861], [0.322, 10.137, 7.356], [10.288, 1.379, 13.258], [1.768, 7.362, 11.256], [6.736, 7.377, 5.478], [6.093, 9.39, 13.373], [4.384, 8.617, 5.44], [4.37, 9.854, 7.986], [5.825, 5.833, 9.788], [9.844, 3.724, 10.57], [6.379, 3.328, 13.042], [8.979, 3.137, 6.015], [2.853, 2.082, 12.004], [10.008, 3.449, 9.05], [0.018, 7.152, 16.045], [3.577, 9.38, 14.104], [3.618, 3.019, 23.141], [3.351, 4.44, 18.22], [8.861, 1.608, 22.656], [3.62, 1.647, 24.616], [1.871, 4.137, 22.839], [3.558, 7.897, 20.878], [0.119, 3.022, 23.137], [7.013, 2.759, 21.041], [4.779, 1.124, 18.183], [1.008, 9.547, 16.258], [5.367, 1.608, 22.655], [3.616, 6.907, 24.586], [0.908, 0.342, 19.586], [8.866, 4.318, 19.842], [3.859, 10.277, 16.98], [1.873, 9.394, 22.827], [5.419, 3.874, 20.536], [10.158, 4.174, 17.518], [7.119, 4.468, 24.66], [0.148, 5.819, 20.746], [3.615, 4.465, 24.662], [0.122, 8.277, 23.108], [5.367, 5.615, 24.225], [8.867, 4.134, 22.845], [0.194, 8.347, 20.99], [3.624, 9.703, 24.646], [8.871, 0.352, 24.233], [3.472, 6.136, 15.263], [5.366, 4.135, 22.849], [0.121, 4.467, 24.654], [7.121, 8.274, 23.112], [2.135, 1.621, 20.436], [0.118, 6.907, 24.579], [5.364, 6.862, 22.633], [3.735, 0.726, 19.755], [8.577, 6.253, 20.607], [5.376, 9.392, 22.83], [1.871, 6.867, 22.629], [5.966, 7.732, 18.515], [8.721, 2.063, 18.34], [7.116, 1.649, 24.617], [0.123, 9.705, 24.646], [0.12, 1.648, 24.606], [8.766, 2.071, 20.455], [3.623, 8.274, 23.109], [7.116, 6.907, 24.588], [1.701, 7.139, 20.371], [4.407, 5.469, 19.66], [8.725, 0.15, 20.316], [7.489, 4.166, 17.169], [8.863, 6.863, 22.63], [7.125, 9.704, 24.651], [6.676, 5.484, 20.693], [3.634, 3.116, 21.076], [8.753, 7.464, 18.993], [1.87, 5.615, 24.218], [2.571, 6.61, 13.542], [7.116, 3.021, 23.142], [6.919, 9.436, 16.296], [0.353, 4.296, 19.413], [8.868, 5.615, 24.22], [1.037, 8.091, 18.494], [6.52, 0.378, 18.554], [5.374, 0.353, 24.234], [1.874, 1.611, 22.654], [7.727, 0.621, 17.01], [8.871, 9.392, 22.828], [1.874, 0.353, 24.231], [2.62, 7.639, 16.318], [10.013, 9.487, 19.456], [5.435, 7.149, 20.409], [6.068, 1.762, 16.437], [8.616, 5.398, 11.715], [1.72, 3.898, 11.271], [1.91, 5.638, 19.016], [2.485, 1.254, 14.964], [2.287, 4.836, 16.484], [3.77, 2.751, 16.782], [5.865, 3.645, 16.429], [7.963, 3.099, 12.988], [9.123, 6.71, 14.812], [8.729, 2.306, 15.886], [7.494, 8.14, 17.561], [5.019, 7.231, 14.617], [9.71, 3.042, 14.017], [8.686, 9.82, 13.409], [4.346, 7.947, 12.108], [0.196, 2.766, 20.906], [6.119, 4.668, 12.066], [2.014, 3.033, 18.944], [5.216, 3.181, 18.639], [2.458, 3.182, 15.4], [0.655, 9.41, 12.6], [7.159, 7.945, 21.049], [2.719, 10.07, 15.608], [8.928, 4.961, 14.683], [7.783, 7.349, 13.444]]}, "structure_after_r2SCAN": {"cell_angstrom": [10.5, 10.5, 30.0], "elements": "Si O Si Si Si O O Si O O Si O O O O O Si O Si O O O O Si O Si Si O O O O Si O O O Si Si Si O O O Si Si Si Si O Si O O O O O O Si O O Si O O O O O O O O O Si O O Si O O Hf Hf O O O O Hf O Hf O O O O O O O Hf O O O O Hf Hf O O O Hf Hf O O Hf Hf O O O Hf O O O O O O O Hf Hf O Hf O O O O O O O O Hf O Hf O Hf Hf O O Hf O Hf O Hf O Hf Hf O Sr Sr O O O O Nb O Nb O Nb O Nb O O O O O O Nb O O Nb O O", "tags": "0001010000011000011101010110001101000011101101101010110000110100111010112122212111221112112122221221222122112211222122111122111212112112212211111111111111111111111111111", "positions_angstrom": [[4.517, 4.554, 6.33], [3.075, 4.313, 7.023], [4.161, 9.939, 6.347], [4.255, 2.088, 11.369], [8.043, 7.101, 6.412], [3.142, 4.438, 14.211], [4.951, 3.144, 5.673], [3.866, 0.668, 8.828], [1.1, 3.578, 8.69], [8.564, 9.489, 8.778], [5.426, 1.963, 6.69], [9.425, 0.207, 11.014], [4.612, 5.489, 16.737], [9.339, 2.092, 8.418], [1.422, 2.11, 6.582], [8.844, 5.83, 5.816], [1.598, 0.598, 7.163], [5.483, 2.216, 12.464], [3.078, 7.078, 12.064], [4.415, 0.811, 10.336], [9.036, 8.365, 6.474], [8.84, 9.972, 17.692], [6.899, 2.22, 7.256], [4.764, 8.616, 13.612], [2.257, 0.732, 8.641], [4.999, 4.959, 10.872], [8.817, 9.344, 10.36], [7.51, 6.721, 7.91], [4.508, 1.939, 8.044], [8.569, 0.456, 6.521], [10.27, 7.09, 13.1], [7.475, 8.923, 12.84], [5.689, 4.797, 7.436], [7.784, 7.215, 16.168], [2.621, 10.382, 6.127], [6.006, 6.187, 8.209], [9.541, 4.578, 6.531], [8.461, 1.982, 7.036], [0.011, 4.257, 13.034], [4.493, 3.495, 10.429], [7.474, 8.944, 11.19], [9.264, 9.726, 7.311], [1.044, 8.381, 16.875], [8.722, 3.636, 17.258], [1.624, 3.633, 7.137], [9.851, 8.115, 10.713], [9.9, 10.609, 12.585], [5.227, 0.574, 5.875], [3.626, 5.722, 11.307], [0.638, 4.596, 6.272], [0.489, 3.111, 15.435], [5.017, 7.252, 7.488], [5.861, 3.973, 14.569], [0.419, 8.052, 11.984], [9.304, 4.631, 8.165], [4.519, 5.859, 5.338], [5.155, 7.275, 5.861], [0.322, 10.137, 7.356], [10.193, 1.496, 13.293], [1.754, 7.503, 11.221], [6.736, 7.377, 5.478], [6.088, 9.499, 13.375], [4.384, 8.617, 5.44], [4.37, 9.854, 7.986], [5.787, 5.884, 9.782], [9.835, 3.753, 10.569], [6.3, 3.459, 13.099], [8.979, 3.137, 6.015], [2.817, 2.129, 11.968], [10.008, 3.449, 9.05], [-0.036, 7.48, 16.039], [3.589, 9.591, 14.129], [3.447, 3.472, 23.162], [3.184, 4.803, 18.282], [8.69, 2.061, 22.677], [3.449, 2.1, 24.636], [1.7, 4.59, 22.86], [3.397, 8.307, 20.886], [-0.052, 3.475, 23.157], [6.852, 3.184, 21.059], [4.611, 1.48, 18.27], [0.97, 9.898, 16.215], [5.196, 2.061, 22.676], [3.445, 7.359, 24.607], [0.758, 0.775, 19.6], [8.694, 4.744, 19.856], [3.768, 10.588, 17.036], [1.702, 9.846, 22.848], [5.262, 4.297, 20.57], [9.991, 4.542, 17.516], [6.948, 4.92, 24.68], [-0.017, 6.242, 20.76], [3.444, 4.917, 24.682], [-0.049, 8.73, 23.128], [5.196, 6.068, 24.246], [8.696, 4.587, 22.865], [0.048, 8.775, 21.002], [3.453, 10.156, 24.666], [8.7, 0.805, 24.254], [3.318, 6.398, 15.289], [5.195, 4.588, 22.87], [-0.05, 4.92, 24.675], [6.95, 8.726, 23.132], [1.954, 2.058, 20.484], [-0.053, 7.36, 24.6], [5.193, 7.315, 22.654], [3.546, 1.127, 19.826], [8.411, 6.67, 20.653], [5.205, 9.844, 22.851], [1.7, 7.319, 22.65], [5.87, 8.037, 18.499], [8.542, 2.456, 18.389], [6.945, 2.102, 24.638], [-0.048, 10.157, 24.666], [-0.051, 2.101, 24.627], [8.601, 2.48, 20.508], [3.452, 8.727, 23.13], [6.945, 7.36, 24.609], [1.545, 7.55, 20.394], [4.269, 5.875, 19.662], [8.585, 0.563, 20.33], [7.323, 4.522, 17.169], [8.692, 7.316, 22.651], [6.954, 10.156, 24.671], [6.514, 5.907, 20.758], [3.452, 3.57, 21.084], [8.631, 7.827, 18.998], [1.699, 6.068, 24.239], [2.5, 6.828, 13.523], [6.945, 3.473, 23.163], [6.781, 9.773, 16.355], [0.171, 4.722, 19.425], [8.697, 6.067, 24.241], [0.914, 8.498, 18.486], [6.351, 0.736, 18.651], [5.202, 0.805, 24.255], [1.703, 2.063, 22.675], [7.557, 0.953, 17.119], [8.7, 9.845, 22.849], [1.703, 0.806, 24.252], [2.533, 7.95, 16.332], [9.879, 9.913, 19.476], [5.28, 7.564, 20.428], [5.903, 2.079, 16.512], [8.628, 5.457, 11.788], [1.68, 3.986, 11.386], [1.762, 6.041, 19.029], [2.548, 1.542, 14.934], [2.114, 5.121, 16.499], [3.608, 3.04, 16.868], [5.71, 3.948, 16.464], [7.889, 3.235, 13.086], [9.093, 6.901, 14.832], [8.562, 2.626, 15.933], [7.395, 8.438, 17.556], [4.935, 7.378, 14.618], [9.631, 3.149, 14.115], [8.672, 9.881, 13.384], [4.312, 8.107, 12.106], [0.029, 3.204, 20.923], [6.086, 4.77, 12.074], [1.823, 3.437, 18.968], [5.065, 3.551, 18.681], [2.333, 3.434, 15.474], [0.648, 9.554, 12.583], [6.998, 8.374, 21.047], [2.716, 10.356, 15.6], [8.938, 5.137, 14.763], [7.758, 7.425, 13.392]]}, "run_times": ["melt and quench of 2 cells with the learned potential PET-MAD, 64 runs (169 atoms): 2,205 to 4,944 s each on 4 vCPUs (AMD EPYC, Intel Xeon).", "r²SCAN relaxation, 128 runs (169 atoms): 111 to 1,099 s each on 16 vCPUs (AMD EPYC, Intel Xeon).", "HSE06 single point, 4 runs (169 atoms): 455 to 618 s each on 16 vCPUs (AMD EPYC)."]}